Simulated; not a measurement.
{"formula": "CaF2", "space_group": "P6_3/mmc", "property": "point defect", "of": {"defect": "Ca vacancy"}, "method": {"name": "r²SCAN supercell at one k-point, searched from several starting structures in PBEsol, corrected for its size, and set against HSE06's band edges", "program": "VASP 6.6.1, with our DFT code for the band edges and the permittivity, and pydefect 0.10.1 for the correction"}, "notes": ["Charges from +2 to −2 were calculated, in a supercell of 72 atoms whose images lie 9.5 Å apart. There, at one mean-value k-point, away from Γ, VASP relaxed ten defect structures with PBEsol, and then, with r²SCAN, the best at each charge that the defect held. A relaxation stops, often at its first step in the second functional, once it is predicted to gain under 4 meV more in the first or 8 meV in the second, and that gain is counted. One that runs out of steps may have up to 50 meV left. The size correction (after Kumagai and Oba) uses a static permittivity taken as 14 to over 200 by axis. In our DFT code's perturbation theory with r²SCAN a polar vibration is imaginary, at 127i cm⁻¹, so the crystal has no static permittivity of its own, and that vibration is taken as real and very soft.", "The remaining notes are on the crystal's structure and ground state.", "The gap of a halide in r²SCAN is typically 25 to 35% too narrow, by our tests."], "caution": "Some of these results are doubtful; see the notes after them.", "structure": {"cell": {"a": 3.861, "c": 5.579}, "sites": [["Ca", "2c", "1/3", "2/3", 0.25], ["F", "2a", 0, 0, 0], ["F", "2d", "1/3", "2/3", 0.75]], "relaxed_in": "r²SCAN", "starting_structure": "a calculated one from the Materials Cloud three-dimensional crystals database, as copied in the data set Massive Atomic Diversity"}, "values": {"stable_charges": null, "transition_levels": null, "formation_energy_with_fermi_level_at_valence_band_top_eV": null, "formation_energy_with_fermi_level_in_mid_gap_eV": null}, "ground_state": {"method": "r²SCAN", "program": "our DFT code", "energy_above_hull_meV_per_atom": 191, "magnetic_order": "none"}, "notes_on_the_results": {"notes": ["By its imaginary polar vibration the perfect crystal would distort at 0 K, and these numbers are for the undistorted form.", "The band edges are HSE06's, by our DFT code, 8.3 eV apart. Aligned by the mean electrostatic potential, HSE06's valence-band top lies 1.03 eV below r²SCAN's, and its conduction-band bottom 0.35 eV above r²SCAN's, whose gap is 6.94 eV with the supercell's settings. Unless it is said below, a deep level stays put while those edges move, so its depth changes by that edge's shift.", "The defect's levels aren't settled, since at a charge of 0 and −2 the whole cell rearranged. Started from the same rearrangement, the perfect supercell falls by 8.35 eV in PBEsol, so at the search's rough settings the crystal itself isn't stable.", "These further numbers aren't settled. States at a charge of 0 and −2 aren't counted, since the whole cell rearranged. If they are counted, then by r²SCAN's own states, at 0 and −2, (0/−2) lies 0.54 eV above the valence-band top. A rearranged cell's energy may include the 8.35 eV that the perfect supercell gains too. The formation energy in mid-gap is then −11.09 eV, under the conditions of growth that favour the defect most.", "The remaining notes are on the crystal's structure and ground state.", "The crystal lies 191 meV per atom above another structure of this formula, a measured one (COD 2300449) in space group Fm-3m."], "on_the_method": {"known_error": "This sort of defect wasn't checked systematically, but donors' levels deeper than 0.1 eV were 0.4 eV from measured ones on average, and anion vacancies' 0.6 eV; formation energies were 0.5 eV off for Schottky and Frenkel pairs, nearly all in halides, and a like calculation of neutral oxygen vacancies was 0.8 eV off."}}, "run_times": {"this_property": ["Our DFT code, r²SCAN single point (6 atoms, 144 k-points): 5 s on 4 vCPUs (AMD EPYC).", "Our DFT code, HSE06 single point with band energies (6 atoms, 100 k-points, bands at 2 k-points): 10 s on 16 vCPUs (AMD EPYC).", "Our DFT code, r²SCAN single point with band energies (6 atoms, 384 k-points, bands at 4 k-points): 6 s on 4 vCPUs (AMD EPYC).", "Our DFT code, r²SCAN DFPT Γ-point phonons, permittivity and Born charges with their ground state (6 atoms, 144 k-points, further k-points of its own for the field's response): 19 s on 4 vCPUs (AMD EPYC).", "pydefect, finite-size charge corrections, 5 runs: 3 to 4 s each on 4 vCPUs, summing to 16 s.", "Its runs, timed or not, include those on the perfect crystal, and any on an element, but not those behind its hull of competing phases."]}}